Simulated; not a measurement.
{"formula": "Ba2DyNbO6", "space_group": "Fm-3m", "property": "point defect", "of": {"defect": "Dy vacancy"}, "method": {"name": "r²SCAN supercell at one k-point, searched from several starting structures in PBEsol, corrected for its size, and set against HSE06's band edges", "program": "VASP 6.6.1, with our DFT code for the band edges and the permittivity, and pydefect 0.10.1 for the correction"}, "notes": ["At a charge of −1 or above, the vacancy's holes can bond the anions around it in many ways. So further starting structures brought those anions together, or moved one towards the empty site. The most promising new structures, if any, were also relaxed in r²SCAN, and count where it finds them clearly lower. A still lower one isn't ruled out.", "Only the nearest neighbours are listed, so longer bonds may be left out.", "The remaining notes are on the crystal's structure and ground state.", "Dy is calculated as trivalent, with its 4f electrons held in the core, so their moment and levels are left out. Its PAW file is pslibrary's, regenerated with an added f projector that was set by agreement with VASP.", "The gap in r²SCAN is usually too narrow, but the 4f levels that are left out, above all Pr's and Tb's, can really lie inside a wide gap, and make the real one narrower still."], "caution": "Some of these results are doubtful; see the notes after them.", "values": {"stable_charges": null, "transition_levels": null, "formation_energy_with_fermi_level_at_valence_band_top_eV": null, "formation_energy_with_fermi_level_in_mid_gap_eV": null}, "structure": {"cell": {"a": 8.461}, "sites": [["Ba", "8c", 0.25, 0.25, 0.25], ["Dy", "4a", 0, 0, 0], ["Nb", "4b", 0.5, 0.5, 0.5], ["O", "24e", 0.2642, 0, 0]], "relaxed_in": "r²SCAN", "starting_structure": "a calculated one from the Materials Project"}, "ground_state": {"method": "r²SCAN", "program": "our DFT code", "energy_above_hull_meV_per_atom": 0, "magnetic_order_without_4f_moments": "none"}, "notes_on_the_results": {"notes": ["Charges from +3 to −3 were calculated, in a supercell of 60 atoms whose images lie 10.4 Å apart. There, at one mean-value k-point, away from Γ, VASP relaxed 33 defect structures with PBEsol, and then, with r²SCAN, the best at each charge that the defect held. A relaxation stops, often at its first step in the second functional, once it is predicted to gain under 4 meV more in the first or 8 meV in the second, and that gain is counted. One that runs out of steps may have up to 50 meV left. The size correction (after Kumagai and Oba) uses a static permittivity of 58.", "The band edges are HSE06's, by our DFT code, 4.5 eV apart. Aligned by the mean electrostatic potential, HSE06's valence-band top lies 0.71 eV below r²SCAN's, and its conduction-band bottom 0.31 eV above r²SCAN's, whose gap is 3.47 eV with the supercell's settings. The 4f electrons of Dy are held in the core, so any band edge, level or trapping that they would bring is left out. Unless it is said below, a deep level stays put while those edges move, so its depth changes by that edge's shift.", "The defect's levels aren't settled, since the perfect crystal itself gains by the distortion that the defect sets off.", "What follows is what came out all the same, and none of it is settled. Started from the distortion around one of the defect's states, the perfect supercell falls by 0.19 eV in PBEsol, and each state's energy may hold a gain of that kind. As the Fermi level rises through the gap, the defect's charge goes from +3 to +2, then −3. (+3/+2) lies 1.21 eV above the valence-band top and 3.28 eV below the conduction-band bottom. (+2/−3) lies 1.36 eV above the valence-band top and 3.13 eV below the conduction-band bottom. It takes more than one electron at once (negative U), and there the charge +1 lies 0.21 eV higher, 0 lies 0.30 eV higher, −1 lies 0.96 eV higher and −2 lies 0.45 eV higher with its hole self-trapped (and its self-interaction taken out).", "At a charge of −3, its 6 nearest O (at first 2.24 Å away) move about 0.1 Å outwards. At a charge of +2, with one unpaired electron and 89% of the atoms' spin on three O, one O atom nearby moves 1.8 Å towards the site, and then has 2 O at 1.36 Å. At a charge of +3, one O atom nearby moves 2.2 Å, into the empty site, and then has 2 O at 1.42 to 1.52 Å, while one other O atom moves 1.7 Å, and 4 atoms have between them formed 3 O–O bonds of 1.42 to 1.52 Å.", "Formation energy, not settled: 0.79 eV with the Fermi level in mid-gap (−0.50 eV at the valence-band top and −5.95 eV at the conduction-band bottom), under the conditions of growth that favour the defect most, with a chemical potential, counted from the element at 0 K, of −8.79 eV for Dy, in equilibrium with O₂ gas at 1000 K and 1 bar and solid Ba₄Nb₂O₉ from the Materials Project. Under the conditions that favour it least, it costs 6.78 eV more. Where the energy is below zero, the defect would form until it had moved the Fermi level.", "At a charge of +2 the defect can capture an electron from the conduction-band bottom, which frees 2.91 eV. Its luminescence isn't settled, since its levels aren't, so these numbers are only for information. The atoms then move, by 3.6 amu^½ Å in mass-weighted distance, and give 1.31 eV to phonons, so the emission peaks at 1.61 eV. Of that relaxation, 0.45 eV is the correction for the cell's size, mostly for the ions' polarisation beyond it. The motion and its forces are only those within the cell. By the forces that set off that motion, the phonons' mean energy is 88 meV, and so the Huang–Rhys factor is 15. That makes the band 0.80 eV wide at half its height in the cold, and 0.82 eV at 300 K. The two states' parabolas cross 0.49 eV up, which is the classical barrier to capture without light. Any error in HSE06's gap passes into these energies. This capture is at the level (+2/+1), 1.57 eV above the valence-band top and 2.91 eV below the conduction-band bottom. That isn't among the levels above, since the state at a charge of +1 misses being stable by 0.21 eV where it comes nearest. In that state, one O atom nearby moves 1.9 Å, and then has 2 O at 1.48 Å.", "Another form of this crystal is 2 meV per atom lower, so this one may be unstable to a distortion that this supercell can't hold."], "on_the_method": {"known_error": "This sort of defect wasn't checked systematically, but donors' levels deeper than 0.1 eV were 0.4 eV from measured ones on average, and anion vacancies' 0.6 eV; formation energies were 0.5 eV off for Schottky and Frenkel pairs, nearly all in halides, and a like calculation of neutral oxygen vacancies was 0.8 eV off."}}, "run_times": {"this_property": ["Our DFT code, r²SCAN single point (10 atoms, 4×4×4 k-mesh): 4 s on 4 vCPUs (AMD EPYC).", "Our DFT code, HSE06 single point (10 atoms, 4×4×4 k-mesh): 18 s on 16 vCPUs (Intel Xeon).", "Our DFT code, r²SCAN single point with band energies (10 atoms, 5×5×5 k-mesh, bands at 4 k-points): 4 s on 4 vCPUs (AMD EPYC).", "Our DFT code, r²SCAN DFPT Γ-point phonons, permittivity and Born charges with their ground state (10 atoms, 4×4×4 k-mesh, 4×4×4 k-mesh for the field's response in a reduced basis, 8×8×8 k-mesh for the sum of the electric susceptibility): 4.0 min on 4 vCPUs (Intel Xeon).", "pydefect, finite-size charge corrections, 46 runs: 1 to 4 s each on 4 vCPUs, summing to 1.9 min.", "Its runs, timed or not, include those on the perfect crystal, and any on an element, but not those behind its hull of competing phases."]}}